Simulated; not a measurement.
{"step": "Zr(MeCp)2* → Zr(cyclo[C(CH2)CHCHCHCH])(MeCp)* + H*", "abbreviations": {"MeCp": "methylcyclopentadienyl, C6H7"}, "face": "ZrSi₂(021)", "about": "Part of a network of reactions for the thermal atomic layer deposition of ZrSi2 on itself. The slab was cut from the crystal at rev-vdW-DF2's lattice (a = 3.698, b = 14.789, c = 3.674 Å), and is 8.9 Å thick, with its lowest 56% of atoms held and Si outermost. In rev-vdW-DF2 it had the lowest surface energy, by only 2.8%, of 36 endings of 9 low-index faces that aren't polar, each in its smallest cell, at chemical potentials midway between those of the film's equilibria with its two neighbouring solids. In rev-vdW-DF2's tests of this slab with Cl, CO and an adatom, a finer k-mesh than the energies' moved an energy of adsorption by up to 0.02 eV (1.3%), a wider cell (where the site was the same) by 0.03 eV (2.3%), and more held layers by 0.10 eV (7.1%), where the percentages are of those energies' mean size. By rev-vdW-DF2's static energies this ending would take up more Si even at the film's Si-poor limit, so a lone fragment here binds to a face that would probably be partly covered.", "method": "Plane-wave PAW DFT in our DFT code. rev-vdW-DF2 made the structures and vibrations, from starts that learned potentials proposed, and r²SCAN+rVV10, optB88-vdW and RPBE are single points on those structures. optB88-vdW is close kin to rev-vdW-DF2, so their agreement shows little, and RPBE has no dispersion, so it binds large fragments too weakly. A star marks what is adsorbed. Each fragment is alone in its cell on a clean face, where a film that grows is crowded and rough. Energies are electronic, with no zero-point energy unless they say so. The slab is Zr30Si60, with its lowest 50 atoms held, in a cell of 1.53 nm² by 27.5 Å, with a dipole correction. Its k-mesh is 2×2 shifted for structures and 2×2 shifted for energies, which are extrapolated from a Gaussian smearing of 0.2 eV. Each energy had a search for lower electronic states. rev-vdW-DF2's also tested for a magnet, and the other methods have spin only where it found one. Wavenumbers are with the slab held still, so by the reduced mass the stretch of a bond to one of its atoms is too low, by up to about half where that atom is much the lighter. Reactants and products are each at their lowest found, and apart, from runs that aren't among those timed here. Atoms count as bonded within 1.22 times the sum of their covalent radii plus 0.1 Å, and hollows of different stacking aren't told apart.", "search": "The learned potential PET-MAD began 18 scans and 40 guesses with the bonds half made, and refined the lowest, which it also tried at 24 other places. Another learned potential climbed from 32 copies of the lowest tops. DFT tried 4 of the lowest paths, and a lower one may exist. Moves between sites and conformers are taken to be faster than the step. One calculator jumped between all these structures, which is the likely cause of any warning on its trajectory's energy.", "known_errors": ["Against 15 barriers of small molecules on Ru, Rh, Ir and NiAl, derived from measurements (three are those of functionals that match molecular beams, one of them RPBE), the mean absolute error was 0.41 eV (46% of the mean size) in rev-vdW-DF2, 0.50 (55%) in r²SCAN+rVV10, 0.35 (39%) in optB88-vdW and 0.16 (18%) in RPBE. On average rev-vdW-DF2 put the 7 from the gas 0.56 eV (77%) too low, the 5 splittings on the surface 0.29 eV (31%) too low and the 3 recombinations 0.28 eV (22%) too high. In rev-vdW-DF2, 29 differences between them of over 0.2 eV (0.87 on average) were 58% off, and 86% had the right sign. So rev-vdW-DF2 missed our pass mark (0.2 eV and 25%, with differences under 50% off and 85% right in sign). RPBE met it. Trends between faces are barely tested. No measured case had a halogen, a precursor or a large ligand, or was on Mo or a silicide.", "In all 26 whole reactions that were checked against tabulated enthalpies (of metal halides, carbonyls and RuO₄), all four methods put the way from the gaseous precursor to the film too far uphill, by a mean 1.6 to 1.9 eV a molecule (47% to 57% of the mean size). Their spread doesn't show this error, and how it's shared among the steps is unknown.", "A random 162 steps were searched again on PET-MAD alone, about three times as hard and from another seed. In rev-vdW-DF2 its top was over 0.1 eV lower (about 14% of a typical barrier) in 24, and that much higher in 11. Only 10 of the lower ones were converged saddles that lead to the products, and those were at most 0.5 eV lower.", "As a test of the program alone, VASP made r²SCAN+rVV10 single points on the same structures for 1099 steps of smaller fragments without spin. Its barriers differed from our DFT code's by a mean 0.004 eV (0.6% of their mean size), and by at most 0.03."], "outcome": "The top is a saddle that was converged on DFT's forces, with a negative curvature along its mode. DFT relaxations from its two sides gave the structures before and after it. Those could stop at 0.05 eV/Å, so either may be a shelf and no true minimum.", "top_above_the_reactants_eV": {"rev-vdW-DF2": 1.21, "r²SCAN+rVV10": 1.31, "optB88-vdW": 1.32, "RPBE": 1.5, "range": "0.29 eV, 22% of their mean size (0.11 eV without RPBE)"}, "reaction_energy_eV": {"rev-vdW-DF2": -0.32, "r²SCAN+rVV10": -0.48, "optB88-vdW": -0.27, "RPBE": -0.11, "range": "0.37 eV, 125% of their mean size (0.21 eV without RPBE)", "signs": "agree"}, "rates": {"about": "By transition-state theory, at kT/h over the highest in free energy of the top and the two sides, with no tunnelling, diffusion or count of equivalent paths. Where two fragments meet, a constant is per site, and is to be multiplied by both coverages. The adsorbate's atoms vibrate harmonically on a rigid slab, with imaginary modes and those under 50 cm⁻¹ raised to that, which understates the entropy of what is loosely bound.", "°C": [200, 300, 400], "forward": {"rev-vdW-DF2_zero_point_change_to_the_top_eV": -0.2, "rev-vdW-DF2_prefactor_over_the_top_at_300_°C_per_s": "4.1e+11", "log10_rate_constant_per_s": {"rev-vdW-DF2": [0.8, 2.7, 4.1], "r²SCAN+rVV10": [-0.3, 1.8, 3.3], "optB88-vdW": [-0.3, 1.8, 3.3], "RPBE": [-2.3, 0.1, 1.9], "range": [3.1, 2.6, 2.2], "range_without_RPBE": [1.1, 0.9, 0.8]}}, "backward": {"rev-vdW-DF2_zero_point_change_to_the_top_eV": -0.09, "rev-vdW-DF2_prefactor_over_the_top_at_300_°C_per_s": "7.6e+12", "log10_rate_constant_per_s": {"rev-vdW-DF2": [-2.5, 0.2, 2.2], "r²SCAN+rVV10": [-5.3, -2.1, 0.2], "optB88-vdW": [-3.1, -0.3, 1.7], "RPBE": [-3.4, -0.5, 1.5], "range": [2.8, 2.3, 2.0], "range_without_RPBE": [2.8, 2.3, 2.0]}}}, "in_rev-vdW-DF2": {"apart": {"Zr(MeCp)2*": "Zr to 2 Si and 2 Zr", "Zr(cyclo[C(CH2)CHCHCHCH])(MeCp)*": "Zr to 2 Si and 1 Zr; C to 1 Si", "H*": "H to 1 Si and 1 Zr"}, "along_the_path": {"before": {"eV_against_the_top_on_the_structures_mesh": -1.22, "parting_C2–H4_Å": 1.1, "bonded": "Zr to 2 Si and 2 Zr"}, "top": {"eV_against_the_top_on_the_structures_mesh": 0.0, "parting_C2–H4_Å": 1.7, "bonded": "Zr to 2 Si and 2 Zr; C to 1 Zr (×2); H to 1 Si and 1 Zr; H to 1 Zr"}, "after": {"eV_against_the_top_on_the_structures_mesh": -0.17, "parting_C2–H4_Å": 2.29, "bonded": "Zr to 2 Si and 2 Zr; C to 1 Zr (×2); H to 1 Si and 1 Zr; H to 1 Zr"}}, "at_the_top": {"bonds_to_the_slab_Å": {"Zr1–Si(s)": [2.67, 2.8], "Zr1–Zr(s)": [3.52, 3.8], "C2–Zr(s)": [2.65], "H4–Si(s)": [1.72], "H4–Zr(s)": [2.08], "C13–Zr(s)": [2.67], "H14–Zr(s)": [2.19]}, "own_bonds_Å": {"Zr1–C6": 2.53, "C2–C6": 1.49, "Zr1–C7": 2.55, "C6–C7": 1.42, "Zr1–C9": 2.53, "C7–C9": 1.43, "Zr1–C11": 2.51, "C9–C11": 1.41, "Zr1–C13": 2.43, "C6–C13": 1.44, "C11–C13": 1.43, "Zr1–C19": 2.56, "C15–C19": 1.5, "Zr1–C20": 2.51, "C19–C20": 1.42, "Zr1–C22": 2.5, "C20–C22": 1.43, "Zr1–C24": 2.52, "C22–C24": 1.42, "Zr1–C26": 2.54, "C19–C26": 1.43, "C24–C26": 1.42}, "bader_charge_e": -0.1, "bader_charges_e": {"Zr1": 1.66, "C2": -0.27, "C6": -0.09, "C7": -0.14, "C9": -0.14, "C11": -0.15, "C13": -0.34, "C15": 0.03, "C19": -0.11, "C20": -0.16, "C22": -0.15, "C24": -0.15, "C26": -0.18}, "work_function_eV": {"clean": 4.93, "with_it": 3.85}, "d_band_centre_of_the_bonded_atoms_when_clean_eV": 1.3, "largest_move_of_a_slab_atom_Å": 0.35, "wavenumbers_cm-1": "728i 48 56 67 88 95 121 132 150 162 194 199 251 280 289 305 321 334 345 351 436 577 594 601 603 623 635 662 764 776 787 793 812 825 828 835 872 873 887 924 928 962 994 1005 1008 1012 1026 1030 1058 1059 1074 1164 1207 1212 1223 1274 1308 1337 1362 1369 1383 1384 1387 1404 1421 1433 1440 1473 2635 2906 2927 2964 2980 3010 3088 3121 3125 3127 3131 3142 3156", "structure_Å": "Zr1 0.00 0.00 2.01; C2 -3.55 0.63 1.69; H3 -3.26 1.69 1.77; H4 -4.60 -0.11 0.58; H5 -4.46 0.53 2.30; C6 -2.51 -0.31 2.20; C7 -2.01 -0.41 3.52; H8 -2.26 0.26 4.34; C9 -1.16 -1.55 3.63; H10 -0.64 -1.89 4.53; C11 -1.14 -2.21 2.38; H12 -0.62 -3.13 2.13; C13 -1.92 -1.41 1.48; H14 -2.43 -1.85 0.59; C15 3.48 -0.23 3.08; H16 4.27 0.26 3.68; H17 3.86 -0.32 2.05; H18 3.33 -1.24 3.49; C19 2.23 0.59 3.14; C20 1.22 0.51 4.14; H21 1.20 -0.21 4.96; C22 0.28 1.57 3.92; H23 -0.57 1.80 4.55; C24 0.69 2.29 2.78; H25 0.21 3.17 2.36; C26 1.88 1.68 2.29; H27 2.49 2.06 1.48; Zr(s) 1.36 1.26 -1.31; Zr(s) -1.05 -1.40 -1.04; Si(s) 1.60 -1.28 0.10; Si(s) -1.11 1.41 0.04; Zr(s) -3.78 1.08 -0.92; Si(s) -5.63 -0.98 -0.49"}}, "notes": ["Whatever has over nine atoms other than H is in a wider cell than the rest. Each energy is taken against its own cell's clean slab."], "run_times": ["a search for a fragment's poses with the learned potential PET-MAD (117 atoms): 1,106 s on 16 vCPUs (AMD EPYC).", "a search for a step's saddles with the learned potential PET-MAD (117 atoms): 1,062 s on 16 vCPUs (AMD EPYC).", "rev-vdW-DF2 search for a saddle and its ends in our DFT code, with the learned potential PET-MAD choosing the steps, 2 runs (117 atoms): 849 to 1,279 s each on 16 vCPUs (AMD EPYC).", "rev-vdW-DF2 relaxation of a slab in our DFT code (90 atoms): 52 s on 16 vCPUs (AMD EPYC).", "rev-vdW-DF2 single point on a slab in our DFT code, with a search for lower electronic states, 3 runs (90 to 117 atoms): 38 to 264 s each on 16 vCPUs (AMD EPYC, Intel Xeon).", "r²SCAN+rVV10 single point on a slab in our DFT code, with a search for lower electronic states, 2 runs (90 to 117 atoms): 129 to 148 s each on 16 vCPUs (AMD EPYC).", "optB88-vdW single point on a slab in our DFT code, with a search for lower electronic states, 2 runs (90 to 117 atoms): 42 to 55 s each on 16 vCPUs (AMD EPYC, Intel Xeon).", "RPBE single point on a slab in our DFT code, with a search for lower electronic states, 2 runs (90 to 117 atoms): 31 to 39 s each on 16 vCPUs (AMD EPYC, Intel Xeon).", "searches for saddles and their ends with a learned potential, and not DFT (117 atoms): 25 s on one shared H100.", "rev-vdW-DF2 force constants of an adsorbate by finite differences in our DFT code, 5 runs (117 atoms): 500 to 2,372 s each on 16 vCPUs (AMD EPYC, Intel Xeon)."]}